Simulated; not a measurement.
{"formula": "Cs2RbCr2Br7", "space_group": "I4/mmm", "property": "band gap", "method": {"name": "HSE06, without phonons or spin–orbit coupling", "program": "dft", "known_error": "In our tests on 44 magnetic insulators of 3d metals, HSE06 missed the measured gap, mostly an edge of absorption, by 0.7 eV on average, and was usually too wide."}, "notes": ["The least direct gap is taken within one spin.", "HSE06 can hold up moments and open a false gap in a compound that is really a metal, as many with one d electron or a mixed valence are.", "Coordinates of k are in the reciprocal axes of the conventional cell.", "The remaining notes are on the crystal's structure and ground state.", "r²SCAN+U+rVV10 can choose the wrong magnetic order, or give one to a crystal that really has none."], "caution": "Some of these results are doubtful; see the notes after them.", "values": {"band_gap_eV": 0.12, "gap_type": "indirect", "valence_top_at": "zone-boundary point k = (0.5, 0.5, 0)", "conduction_bottom_at": "Γ", "least_direct_gap_eV": 0.67, "least_direct_gap_at": "zone-boundary point k = (0.5, 0.5, 0)", "sizes_of_the_largest_moments_within_atomic_spheres_μB": {"Cr": 3.61}}, "structure": {"cell": {"a": 5.286, "c": 27.85}, "sites": [["Cs", "4e", 0, 0, 0.1815], ["Rb", "2a", 0, 0, 0], ["Cr", "4e", 0, 0, 0.4054], ["Br", "2b", 0, 0, 0.5], ["Br", "4e", 0, 0, 0.3107], ["Br", "8g", 0, 0.5, 0.0913]], "relaxed_in": "r²SCAN+U+rVV10 (U = 1 eV on Cr)", "starting_structure": "a calculated one from the Alexandria database"}, "ground_state": {"method": "r²SCAN+U+rVV10", "program": "dft", "energy_above_hull_meV_per_atom": 26, "band_gap_eV": 0.0, "magnetic_order": "ferromagnetic", "kind_of_order_is_decided_in_this_method": false}, "notes_on_the_results": {"notes": ["Those differ slightly, which adds to the error of any difference between the runs, and can by itself fail a check.", "Both edges belong to the majority spin.", "HSE06's state is the lower of two that were found with the d or f orbitals filled differently, by 16 meV per atom.", "The remaining notes are on the crystal's structure and ground state.", "The magnetic order is undecided, since the lowest states are too close to rank with confidence.", "The Cr ions lie on a symmetry axis and, by a rough count from the net moment, may have their d level partly filled, and no run started from a Jahn–Teller distortion that alternates from ion to ion. So r²SCAN+U+rVV10 could have missed a gap that needs such a distortion, or an order of the orbitals or charges.", "The crystal comes out as a metal with its U, which suits insulators: a U favours moments, and an order of charges or orbitals that would open a gap can be missed."]}, "run_times": {"this_property": ["HSE06 single point with band energies (12 atoms, 49 k-points, bands at 5 k-points, spin-polarised): 2.4 min on 16 vCPUs (Intel Xeon).", "HSE06 single point with band energies, 2 runs (12 atoms, 49 k-points, spin-polarised): 68 s (bands at 5 k-points) and 72 s (bands at 8 k-points) on 32 vCPUs (Intel Xeon).", "PBEsol+U single point, 3 runs (12 atoms, 9 k-points, spin-polarised): 7 to 16 s each on 4 vCPUs, summing to 36 s.", "PBEsol+U search for the lowest filling of the orbitals (12 atoms, 9 k-points, spin-polarised, light settings): 18 s on 4 vCPUs (AMD EPYC).", "PBEsol+U single point, 3 runs (12 atoms, 9 k-points, spin-polarised): 5 to 11 s each on 4 vCPUs (AMD EPYC), summing to 24 s.", "Together these used 2.0 vCPU-hours."]}}